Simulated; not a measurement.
{"formula": "La3Al11", "space_group": "Immm", "property": "Seebeck coefficient against doping and temperature", "of": {"carriers": "holes"}, "method": {"name": "Boltzmann equation at a constant relaxation time, on HSE06's bands with spin–orbit coupling, as our own script fitted them to its levels and r²SCAN's", "program": "The DFT code and BoltzTraP2 26.3.1", "known_error": "In our tests on five undoped semimetals at 300 K, it had the wrong sign in two, and missed the measured coefficients by 8 to 79 μV/K, while it gave another, Fe₂VAl, a false gap of about 1 eV. In later tests with the DFT code on ScAs and WSi₂, whose bands overlap by over 1 eV, it had the right signs, and missed their small coefficients by up to 7 μV/K. Our only test on a doped crystal whose bands overlap by over 0.1 eV in r²SCAN was Cu₃SbSe₄, which is really a semiconductor, and there it missed measured coefficients by up to 370 μV/K."}, "notes": ["Each mass is that of one parabolic band with as many holes and the same conductivity or Seebeck coefficient. Those are of the holes alone, and count the undoped crystal's own among them.", "The values without an axis are for grains of all orientations side by side.", "While one sign of carrier conducts, the coefficient depends on how the relaxation time changes with energy, and not on its length. The second set of values has scattering in proportion to the density of states, which in doped crystals missed measurements by more, nearly always falling short, and sometimes had the wrong sign. Among undoped semimetals it had the measured sign in CoSi, NbP, NbAs, TaAs and ScAs, but on r²SCAN's bands not in Fe₂VAl.", "Doping only moves the Fermi level in the static crystal's bands, which is crude at 10²¹ per cm³. Phonon drag and polarons are left out, and whether the crystal can be so doped or so heated isn't calculated."], "caution": "Some of these results are doubtful; see the notes after them.", "values": {"seebeck_coefficient_microvolt_per_K": null}, "structure": {"cell": {"a": 4.435, "b": 10.064, "c": 13.168}, "sites": [["La", "2a", 0, 0, 0], ["La", "4i", 0, 0, 0.3166], ["Al", "2d", 0.5, 0, 0.5], ["Al", "4h", 0, 0.2165, 0.5], ["Al", "8l", 0, 0.2742, 0.1358], ["Al", "8l", 0, 0.3663, 0.3337]], "relaxed_in": "r²SCAN", "starting_structure": "a calculated one from the Materials Project"}, "ground_state": {"method": "r²SCAN", "program": "dft", "energy_above_hull_meV_per_atom": 0, "magnetic_order": "none"}, "notes_on_the_results": {"notes": ["The interpolation misses further points by about 44 meV, which is more than our check allows. So the figures are only a guide, and aren't counted as this crystal's values.", "The bands are r²SCAN's, corrected by a fit to HSE06's own levels at 82 k-points. Near the edges the fit misses a point that is left out of it by about 18 meV, on average.", "The bands have an overlap of 1.26 eV, against an overlap of 1.10 eV in r²SCAN with spin–orbit coupling. A narrow gap or an overlap can change much with the method, and these results with it. HSE06 places f bands only roughly, so these results would be unreliable if the narrow f bands of La lay near a band edge, which this calculation doesn't tell.", "Within 0.3 eV of their top, the valence bands have maxima at a point near k = (0.24, 0.14, 1) (4 valleys). Here k is in the reciprocal axes of the conventional cell. Valleys with a barrier of under 15 meV between them count as one.", "BoltzTraP2 interpolated the bands from 721 k-points that symmetry leaves distinct, and misses further points in and around the overlap by about 44 meV.", "If the real crystal has a gap, even HSE06 may leave it too narrow or closed, since the structure was relaxed without one, which can move the bonds that set it.", "The undoped crystal's own electrons and holes change the coefficient by 10 μV/K or more up to 10²¹ per cm³ at 300 K, up to 10²¹ at 600 K and up to 10²¹ at 900 K, and the second set's often at heavier doping and lower temperature too. Those values, of which some even have their sign reversed, hang on the overlap, and on giving electrons and holes the same relaxation time.", "The undoped values hang on the overlap, and the coefficient above all on the assumption that electrons and holes have the same relaxation time. At 600 and 900 K the two sets disagree even in its sign, so the bands alone don't settle it.", "The highest power factor is sought among the dopings of 10¹⁷ to 10²¹ per cm³ that give the coefficient the carriers' own sign, and leave the Fermi level within 0.5 eV of the overlap. At 600 and 900 K there is no such doping. At 300 K its coefficient is under 100 μV/K in size, so the carriers' own conduction of heat would leave a poor thermoelectric."]}, "run_times": {"this_property": ["r²SCAN+SOC single point with band energies, 10 runs (14 atoms, 192 k-points): from 22 s (bands at 19 k-points) to 80 s (bands at 133 k-points) on 16 vCPUs (AMD EPYC), summing to 7.7 min.", "Gaussian-process model of a hybrid's correction to the bands, 5 runs: 1 to 2 s each on 4 vCPUs, summing to 9 s.", "HSE06+SOC single point with band energies, 4 runs (14 atoms, 24 k-points, light settings): from 15 min (bands at 17 k-points) to 23 min (bands at 21 k-points) on 16 vCPUs (AMD EPYC), summing to 74 min.", "BoltzTraP2, band interpolation and Boltzmann transport (14 atoms, 21 bands, 721 irreducible k-points): 18 s on 4 vCPUs (Intel Xeon).", "BoltzTraP2, band interpolation and search for valleys (14 atoms, 21 bands, 721 irreducible k-points): 11 s on 4 vCPUs (Intel Xeon).", "Together these used 22 vCPU-hours."]}}